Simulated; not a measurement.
{"formula": "CaMn2Si4O12", "space_group": "P1", "property": "altermagnetism and spin splitting", "method": {"name": "r²SCAN+U (U = 1.7 eV on Mn)", "program": "dft", "known_error": "Its classing of a given order agreed with a second analysis for all 137 antiferromagnets in our tests, so it is as sure as the calculated order and structure."}, "notes": ["The remaining notes are on the crystal's structure and ground state.", "In our tests on oxides, the gap in r²SCAN with a U missed measured ones by 0.5 eV on average, and was about as often too wide as too narrow.", "r²SCAN+U can choose the wrong magnetic order, or give one to a crystal that really has none.", "With a U, an order of the d orbitals can distort a crystal far more than it really does."], "structure": {"cell": {"a": 6.763, "b": 7.333, "c": 9.179, "alpha": 102.04, "beta": 101.83, "gamma": 95.33}, "sites": [["Ca", "1a", 0, 0, 0], ["Ca", "1a", 0.002, 0.4996, 0.4997], ["Mn", "1a", 0.5767, 0.2062, 0.7963], ["Mn", "1a", 0.5775, 0.7065, 0.2982], ["Mn", "1a", 0.7794, 0.3522, 0.1401], ["Mn", "1a", 0.7804, 0.8522, 0.6395], ["Si", "1a", 0.0735, 0.737, 0.2396], ["Si", "1a", 0.0749, 0.2375, 0.7405], ["Si", "1a", 0.3101, 0.3167, 0.2074], ["Si", "1a", 0.3111, 0.8163, 0.7081], ["Si", "1a", 0.4882, 0.9674, 0.0495], ["Si", "1a", 0.4885, 0.4673, 0.5479], ["Si", "1a", 0.8925, 0.5745, 0.8908], ["Si", "1a", 0.8939, 0.075, 0.3923], ["O", "1a", 0.0184, 0.9544, 0.2806], ["O", "1a", 0.0201, 0.4551, 0.7808], ["O", "1a", 0.0443, 0.6987, 0.0522], ["O", "1a", 0.0473, 0.1983, 0.5532], ["O", "1a", 0.0793, 0.3118, 0.1182], ["O", "1a", 0.0804, 0.811, 0.619], ["O", "1a", 0.292, 0.7185, 0.3291], ["O", "1a", 0.2939, 0.2191, 0.8299], ["O", "1a", 0.3213, 0.3564, 0.3919], ["O", "1a", 0.3232, 0.8557, 0.8926], ["O", "1a", 0.3528, 0.0969, 0.1467], ["O", "1a", 0.355, 0.597, 0.6468], ["O", "1a", 0.4943, 0.9548, 0.6796], ["O", "1a", 0.4947, 0.4539, 0.1796], ["O", "1a", 0.5986, 0.8266, 0.137], ["O", "1a", 0.6016, 0.3273, 0.6342], ["O", "1a", 0.6584, 0.6105, 0.501], ["O", "1a", 0.6598, 0.1097, 0.0039], ["O", "1a", 0.7305, 0.4328, 0.9403], ["O", "1a", 0.7325, 0.9331, 0.4427], ["O", "1a", 0.8039, 0.2385, 0.3166], ["O", "1a", 0.8036, 0.7386, 0.8144], ["O", "1a", 0.8913, 0.5957, 0.2711], ["O", "1a", 0.8919, 0.097, 0.7719]], "relaxed_in": "r²SCAN+U (U = 1.7 eV on Mn)", "starting_structure": "a calculated one from the Alexandria database"}, "values": {"is_altermagnet": false, "largest_spin_moment_within_a_sphere_μB": 3.37}, "ground_state": {"method": "r²SCAN+U", "program": "dft", "energy_above_hull_meV_per_atom": 51, "magnetic_order": "antiferromagnetic"}, "notes_on_the_results": {"notes": ["In the calculated order, spins are opposed in all of the Mn2–Mn4 pairs at 3.07 Å and in none of the Mn1–Mn3 pairs at 3.09 Å. An element's sites are numbered as they come in the structure. The real crystal's pattern can be another.", "It isn't an altermagnet, since a translation takes one spin's atoms to the other's, which makes the two spins' bands the same at every k-point. None of the orders that were searched is one.", "The remaining notes are on the crystal's structure and ground state.", "The crystal's relaxation began in space group C2 with 19 atoms in the primitive cell, and didn't keep that symmetry."]}}